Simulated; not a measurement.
{"formula": "YRe4Si2", "space_group": "P4_2/mnm", "property": "orbital make-up of the electronic states", "method": {"name": "r²SCAN, with Löwdin's projections of the states", "program": "our DFT code", "known_error": "In our tests on 61 crystals, our DFT code and VASP agreed within 0.05 eV on a centre and 1 point on a share nine times in ten, but another choice of orbitals often changes a share by 10 to 60% of itself, and typically moves a centre by 0.1 eV, or by 0.3 for an early metal's d and 0.7 for a metal's p."}, "notes": ["Our DFT code projects the states on free atoms' orbitals, made orthogonal by Löwdin's method, and our own script averages over energy, so counts and shares are approximate.", "A shell's centre is the mean energy of the middle 80% of its filled states, over all its element's atoms, and its marks are the means around their 10% and 90% points. Its count includes its share of the bonds, so a formally empty shell has one too.", "Energies are from the Fermi level, and states are counted down to −12 eV, or −17 for Y 4d and Si 3p. A shell may have gaps between its marks, so its centre is a mean and needn't be a level. Weight in a distant band can pull a mark far out, and the centre too.", "Densities of states are of both spins, and are converged to about 5%, except beside narrow peaks and in dips. Those at the Fermi level are averaged over about 0.1 eV, so beside a steep edge they take in its tail.", "The rest of the states lies in shells that aren't named, such as most elements' outer s, or in no orbital, as between the atoms. Most metals' empty p shells aren't projected on, so their neighbours' counts and shares take in part of that weight.", "The d shell of Y is wide enough to take in part of the neighbours' states, so its weight in the filled states and at the Fermi level can be too high.", "These states are calculated without spin–orbit coupling, which would split Re 5d."], "caution": "The crystal's structure or ground state is in some doubt; see the notes after the results.", "values": {"filled_shells": {"Y 4d": {"electrons_per_atom": 2.2, "centre_eV": -2.87, "lower_mark_eV": -7.8, "upper_mark_eV": -0.7}, "Re 5d": {"electrons_per_atom": 6.0, "centre_eV": -3.08, "lower_mark_eV": -5.9, "upper_mark_eV": -1.0}, "Si 3p": {"electrons_per_atom": 2.9, "centre_eV": -4.12, "lower_mark_eV": -6.5, "upper_mark_eV": -1.4}}, "states_at_the_fermi_level_per_eV_per_atom": 0.49, "mean_states_per_eV_per_atom_in_ranges_from_the_fermi_level": {"−1.5 to 0 eV": 0.63, "−0.3 to 0 eV": 0.49, "0 to 0.3 eV": 0.48, "0 to 1.5 eV": 0.46}, "shares_at_the_fermi_level_percent": {"Re 5d": 66, "Y 4d": 13, "Si 3p": 9, "the rest": 13}, "states_at_the_fermi_level_per_eV_per_atom_of_its_element": {"Y 4d": 0.44, "Re 5d": 0.56, "Si 3p": 0.14}}, "structure": {"cell": {"a": 7.362, "c": 4.122}, "sites": [["Y", "2a", 0, 0, 0], ["Re", "8i", 0.1576, 0.5938, 0], ["Si", "4f", 0.2908, 0.2908, 0]], "relaxed_in": "r²SCAN", "starting_structure": "a calculated one from the Materials Project"}, "ground_state": {"method": "r²SCAN", "program": "our DFT code", "energy_above_hull_meV_per_atom": 0, "magnetic_order": "none"}, "notes_on_the_results": {"notes": ["Within 1.5 eV of the Fermi level the density of states, per eV and atom and averaged over about 0.1 eV, is highest (1.15) at −1.10 eV. Within 1.5 eV of the Fermi level it is lowest (0.28) at −0.50 eV.", "The remaining notes are on the crystal's structure and ground state.", "Learned potentials relaxed some other structures of this formula and put them higher, and DFT didn't calculate them, so one may still be lower."]}, "run_times": {"this_property": ["Our DFT code, r²SCAN single point with density of states (14 atoms, 225 k-points, 1,296-point k-mesh for the density of states): 22 s on 16 vCPUs (AMD EPYC)."]}}